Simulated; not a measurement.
{"formula": "YPt5Al2", "space_group": "I4/mmm", "property": "vacancy", "of": {"defect": "Y vacancy", "ends_as": "Al on Y's site beside a vacancy of Al", "charge": 0}, "method": {"name": "r²SCAN supercell, relaxed in a fixed cell", "program": "dft", "known_error": "In 25 pure metals the vacancy's energy was 0.3 eV from the measured one on average and up to 1.1 eV off; no alloy or metallic compound was checked, and of magnetic compounds only two oxides, whose O vacancies were 0.3 and 0.9 eV too high."}, "notes": ["It is in a supercell of 72 atoms that repeats every 11.5 Å.", "In the compound the chemical potential of Y is at most its element's, and wherever it is lower, the vacancy costs less by as much.", "The values leave out spin–orbit coupling."], "caution": "Some of these results are doubtful; see the notes after them.", "structure": {"cell": {"a": 4.092, "c": 15.086}, "sites": [["Y", "2a", 0, 0, 0], ["Pt", "2b", 0, 0, 0.5], ["Pt", "8g", 0, 0.5, 0.1443], ["Al", "4e", 0, 0, 0.2522]], "relaxed_in": "r²SCAN", "starting_structure": "a calculated one from the Materials Cloud three-dimensional crystals database, as copied in the data set Massive Atomic Diversity"}, "values": {"formation_energy_with_its_atom_put_in_its_element_eV": 4.46, "the_same_with_no_atom_moved_eV": 5.15, "element_as": "hcp Y (space group P6_3/mmc, ferromagnetic in r²SCAN, unlike the real metal; the moments lower that metal by about 40 meV per Y atom)", "change_of_net_moment_muB": 0.0}, "ground_state": {"method": "r²SCAN", "program": "dft", "energy_above_hull_meV_per_atom": 0, "magnetic_order": "none"}, "notes_on_the_results": {"notes": ["The energy with no atom moved is rough, since it adds the gain by relaxing as found on the relaxation's coarser k-points.", "Relaxing moves the nearest atoms: 12 Pt by 0.02 to 0.18 Å inwards. One Al atom moves into the empty site and leaves its own, so the defect is an antisite beside a vacancy of Al. The distances that shorten by 0.4 Å or more, to under 3.6 Å, are 4 Al–Pt from 4.78 to 2.72 Å and 4 Al–Pt from 6.32 to 3.14 Å.", "The final run's finer k-points raised the vacancy's energy by 0.18 eV, which is included. A learned potential (PET-OMat) gave DFT its first guess, and found no other low minimum by pushing the atoms around this vacancy. The potential also relaxed nearby atoms of other elements into the empty site. Only its lowest result was a further starting structure for DFT, with one Al moved in from 3.8 Å away. That led to the lowest form. A form with the site still empty could persist behind a barrier, which wasn't calculated. Such a search can miss a still lower form. Also relaxed: the same site from its first guess, 0.46 eV higher (its largest move is Pt's 0.10 Å)."]}, "run_times": {"this_property": ["The learned potential PET-OMat, relaxations of a supercell with a vacancy (71 atoms, 1 defect position): 33 s on 16 vCPUs (AMD EPYC).", "r²SCAN relaxation in a fixed cell (71 atoms, 16 k-points, 5 steps): 34 s on 16 vCPUs (AMD EPYC).", "r²SCAN single point, 4 runs (71 atoms): from 17 s (16 k-points) to 76 s (5×5×5 k-mesh) on 16 vCPUs (AMD EPYC), summing to 2.7 min.", "r²SCAN single point, 2 runs (8 atoms): 8 s (144 k-points) and 16 s (1,125 k-points) on 4 vCPUs (AMD EPYC).", "r²SCAN relaxation in a fixed cell, 2 runs (16 k-points, 4 steps): 2.9 min (71 atoms) and 4.2 min (72 atoms) on 4 vCPUs (Intel Xeon).", "r²SCAN single point, 3 runs (71 atoms): from 3.2 min (16 k-points, spin-polarised) to 9.9 min (5×5×5 k-mesh) on 4 vCPUs (Intel Xeon), summing to 17 min.", "Together these used 2.6 vCPU-hours.", "Its runs, timed or not, include those on the perfect crystal, but not any shared ones behind its element's energy.", "Besides those, the learned potential PET-OMat, relaxations with an atom of another element moved into the empty site: 8 min on 16 vCPUs (Intel Xeon), for 64 vacancies at once."]}}